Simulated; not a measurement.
{"formula": "RhBi2", "space_group": "P-1", "property": "Seebeck coefficient against doping and temperature", "of": {"carriers": "electrons"}, "method": {"name": "Boltzmann equation at a constant relaxation time, on HSE06's bands with spin–orbit coupling, as our own script fitted them to its levels and r²SCAN's", "program": "The DFT code and BoltzTraP2 26.3.1", "known_error": "In our tests on five undoped semimetals at 300 K, it had the wrong sign in two, and missed the measured coefficients by 8 to 79 μV/K, while it gave another, Fe₂VAl, a false gap of about 1 eV. In later tests with the DFT code on ScAs and WSi₂, whose bands overlap by over 1 eV, it had the right signs, and missed their small coefficients by up to 7 μV/K. Our only test on a doped crystal whose bands overlap by over 0.1 eV in r²SCAN was Cu₃SbSe₄, which is really a semiconductor, and there it missed measured coefficients by up to 370 μV/K."}, "notes": ["BoltzTraP2 interpolated the bands from 616 k-points that symmetry leaves distinct, and misses further points near the edges by about 10 meV.", "Each mass is that of one parabolic band with as many electrons and the same conductivity or Seebeck coefficient. Those are of the electrons alone, and count the undoped crystal's own among them.", "The values without an axis are for grains of all orientations side by side. In so low a symmetry the axes are the conductivity's principal ones, which are found anew at each doping and temperature.", "While one sign of carrier conducts, the coefficient depends on how the relaxation time changes with energy, and not on its length. The second set of values has scattering in proportion to the density of states, which in doped crystals missed measurements by more, nearly always falling short, and sometimes had the wrong sign. Among undoped semimetals it had the measured sign in CoSi, NbP, NbAs, TaAs and ScAs, but on r²SCAN's bands not in Fe₂VAl.", "Doping only moves the Fermi level in the static crystal's bands, which is crude at 10²¹ per cm³. Phonon drag and polarons are left out, and whether the crystal can be so doped or so heated isn't calculated.", "The remaining notes are on the crystal's structure and ground state.", "A real form can lie above another if it is made at high pressure or temperature. DFT can also misrank two forms, as r²SCAN puts rutile above anatase, and hcp Co above bcc."], "caution": "Some of these results are doubtful; see the notes after them.", "structure": {"cell": {"a": 6.799, "b": 7.055, "c": 7.086, "alpha": 104.74, "beta": 100.06, "gamma": 105.83}, "sites": [["Rh", "2i", 0.0423, 0.0385, 0.2149], ["Rh", "2i", 0.0436, 0.5959, 0.2177], ["Bi", "2i", 0.2186, 0.4349, 0.5116], ["Bi", "2i", 0.2378, 0.951, 0.5329], ["Bi", "2i", 0.2475, 0.8103, 0.9894], ["Bi", "2i", 0.2615, 0.3328, 0.0461]], "relaxed_in": "r²SCAN+rVV10", "starting_structure": "a measured one from the Crystallography Open Database"}, "values": {"net_doping_per_cm3": [1e+18, 1e+19, 1e+20, 1e+21], "seebeck_coefficient_microvolt_per_K": {"300 K": [6, 5, 1, -23], "600 K": [8, 7, 1, -34], "900 K": [7, 7, 2, -33]}, "seebeck_coefficient_with_scattering_by_density_of_states_microvolt_per_K": {"300 K": [-8, -8, -4, 18], "600 K": [-8, -8, -4, 22], "900 K": [-6, -6, -3, 17]}, "seebeck_coefficient_by_axis_microvolt_per_K": {"best conducting": {"300 K": [-6, -6, -7, -16], "600 K": [-15, -15, -16, -25], "900 K": [-21, -21, -23, -28]}, "second": {"300 K": [16, 15, 7, -31], "600 K": [29, 28, 15, -49], "900 K": [37, 36, 22, -49]}, "third": {"300 K": [31, 30, 23, -34], "600 K": [44, 43, 37, -43], "900 K": [39, 39, 38, -29]}}, "conductivity_over_relaxation_time_1e18_per_ohm_m_s": {"300 K": [43, 43, 43, 58], "600 K": [47, 47, 47, 58], "900 K": [52, 52, 52, 59]}, "conductivity_over_relaxation_time_by_axis_1e18_per_ohm_m_s": {"best conducting": {"300 K": [77, 77, 79, 100], "600 K": [79, 79, 81, 100], "900 K": [82, 82, 83, 99]}, "second": {"300 K": [29, 29, 28, 40], "600 K": [34, 33, 33, 42], "900 K": [39, 39, 38, 44]}, "third": {"300 K": [24, 24, 22, 29], "600 K": [29, 29, 27, 30], "900 K": [36, 35, 35, 34]}}, "undoped_seebeck_coefficient_microvolt_per_K": {"300 K": 6, "600 K": 8, "900 K": 7}, "undoped_seebeck_coefficient_with_scattering_by_density_of_states_microvolt_per_K": {"300 K": -8, "600 K": -8, "900 K": -6}, "undoped_seebeck_coefficient_by_axis_microvolt_per_K": {"best conducting": {"300 K": -6, "600 K": -15, "900 K": -21}, "second": {"300 K": 16, "600 K": 29, "900 K": 38}, "third": {"300 K": 31, "600 K": 44, "900 K": 39}}, "undoped_conductivity_over_relaxation_time_1e18_per_ohm_m_s": {"300 K": 43, "600 K": 47, "900 K": 52}, "undoped_conductivity_over_relaxation_time_by_axis_1e18_per_ohm_m_s": {"best conducting": {"300 K": 77, "600 K": 79, "900 K": 82}, "second": {"300 K": 29, "600 K": 34, "900 K": 39}, "third": {"300 K": 24, "600 K": 29, "900 K": 36}}, "undoped_carriers_of_each_sign_per_cm3": {"300 K": 2.5e+20, "600 K": 3.2e+20, "900 K": 4.3e+20}, "fermi_level_above_the_conduction_band_bottom_eV": {"300 K": [0.4, 0.4, 0.42, 0.59], "600 K": [0.41, 0.41, 0.42, 0.57], "900 K": [0.41, 0.41, 0.42, 0.55]}, "conductivity_mass_in_electron_masses": {"300 K": [0.27, 0.27, 0.28, 0.49], "600 K": [0.31, 0.31, 0.33, 0.53], "900 K": [0.39, 0.39, 0.4, 0.59]}, "seebeck_mass_in_electron_masses": {"300 K": [0.45, 0.46, 0.49, 0.85], "600 K": [0.5, 0.5, 0.54, 0.82], "900 K": [0.58, 0.58, 0.6, 0.79]}, "highest_power_factor_over_relaxation_time_1e10_W_per_m_K2_s": {"300 K": 3.0, "600 K": 6.6, "900 K": 6.5}, "doping_at_that_power_factor_per_cm3": {"300 K": 1e+21, "600 K": 1e+21, "900 K": 1e+21}, "seebeck_coefficient_at_that_power_factor_microvolt_per_K": {"300 K": -23, "600 K": -34, "900 K": -33}, "overlap_of_these_bands_eV": 0.58}, "ground_state": {"method": "r²SCAN+rVV10", "program": "dft", "energy_above_hull_meV_per_atom": 20, "magnetic_order": "none"}, "notes_on_the_results": {"notes": ["The bands are r²SCAN's, corrected by a fit to HSE06's own levels at 64 k-points. Near the edges the fit misses a point that is left out of it by about 22 meV, on average.", "The bands have an overlap of 0.58 eV, against an overlap of 0.50 eV in r²SCAN with spin–orbit coupling. A narrow gap or an overlap can change much with the method, and these results with it. HSE06 was made self-consistent on a thin k-mesh, which can widen a narrow gap by about 0.05 eV.", "Within 0.3 eV of their bottom, the conduction bands have minima at the zone-boundary point k = (0.5, 0, 0) (one valley). Here k is in the reciprocal axes of the conventional cell. Valleys with a barrier of under 15 meV between them count as one.", "If the real crystal has a gap, even HSE06 may leave it too narrow or closed, since the structure was relaxed without one, which can move the bonds that set it.", "The undoped crystal's own electrons and holes change the coefficient by 10 μV/K or more up to 10²⁰ per cm³ at 300 K, up to 10²¹ at 600 K and up to 10²¹ at 900 K, and the second set's often at heavier doping and lower temperature too. Those values, of which some even have their sign reversed, hang on the overlap, and on giving electrons and holes the same relaxation time.", "The undoped values hang on the overlap, and the coefficient above all on the assumption that electrons and holes have the same relaxation time. At 300, 600 and 900 K the two sets disagree even in its sign, so the bands alone don't settle it.", "The highest power factor is sought among the dopings of 10¹⁷ to 10²¹ per cm³ that give the coefficient the carriers' own sign, and leave the Fermi level within 0.5 eV of the overlap. At 300, 600 and 900 K it is still rising at one of those limits. At 300, 600 and 900 K its coefficient is under 100 μV/K in size, so the carriers' own conduction of heat would leave a poor thermoelectric.", "The remaining notes are on the crystal's structure and ground state.", "The crystal lies 20 meV per atom above another structure of this formula, a measured one (COD 1540264) in space group P2_1/c."]}, "run_times": {"this_property": ["r²SCAN single point (12 atoms, 36 k-points): 13 s on 4 vCPUs (AMD EPYC).", "r²SCAN single point (12 atoms, 336 k-points): 24 s on 16 vCPUs (AMD EPYC).", "r²SCAN single point with band energies, 3 runs (12 atoms, 180 k-points): from 17 s (bands at 44 k-points) to 31 s (bands at 388 k-points) on 16 vCPUs (AMD EPYC), summing to 67 s.", "r²SCAN+SOC single point with band energies, 12 runs (12 atoms, 180 k-points): from 55 s (bands at 12 k-points) to 99 s (bands at 76 k-points) on 16 vCPUs (AMD EPYC), summing to 16 min.", "Gaussian-process model of a hybrid's correction to the bands, 5 runs: 2 to 3 s each on 4 vCPUs (AMD EPYC), summing to 11 s.", "HSE06+SOC single point with band energies, 8 runs (12 atoms, 18 k-points, light settings): from 73 s to 95 s (both of those: bands at 6 k-points) on 32 vCPUs (AMD EPYC), summing to 12 min.", "BoltzTraP2, band interpolation and Boltzmann transport (12 atoms, 12 bands, 616 irreducible k-points): 11 s on 4 vCPUs (AMD EPYC).", "BoltzTraP2, band interpolation and search for valleys (12 atoms, 12 bands, 616 irreducible k-points): 7 s on 4 vCPUs (AMD EPYC).", "Together these used 11 vCPU-hours."]}}